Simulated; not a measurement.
{"formula": "K2MnP2O7", "space_group": "P2_1/c", "property": "electric field gradients and quadrupole couplings", "method": {"name": "r²SCAN+U (U = 1.7 eV on Mn)", "program": "dft", "known_error": "In our tests on 74 crystals, none a known magnet or with a U, 83 quadrupole couplings lay typically 10% from the measured ones, but small ones can be far off, and in four salts with nearly degenerate d orbitals Fe's Mössbauer splittings were mostly 1.6 to 3 times too large."}, "notes": ["The gradients are for atoms at rest. Vzz is the tensor's principal value of largest size. A coupling is the size of eQVzz/h, for the isotope's tabulated quadrupole moment Q (Stone, IAEA, INDC(NDS)-0833, 2021). A site's number counts its element's sites in the structure's order.", "The gradients are those of the magnetic state, whose order, uneven filling of the orbitals or slight distortion can give a site a gradient or an asymmetry that the structure's symmetry forbids. Where it makes a site's atoms differ, the largest is given. An NQR line leaves out the hyperfine field of that order, which would split it.", "The remaining notes are on the crystal's structure and ground state.", "In our tests on oxides of divalent Mn or Ni, the gap in r²SCAN with a U was mostly too narrow, by up to 1.8 eV.", "r²SCAN+U can choose the wrong magnetic order, or give one to a crystal that really has none."], "caution": "Some of these results are doubtful; see the notes after them.", "structure": {"cell": {"a": 9.573, "b": 5.532, "c": 13.832, "beta": 117.54}, "sites": [["K", "4e", 0.0063, 0.2318, 0.1352], ["K", "4e", 0.4643, 0.2249, 0.322], ["Mn", "4e", 0.2683, 0.2409, 0.5196], ["P", "4e", 0.1687, 0.7405, 0.1388], ["P", "4e", 0.3277, 0.7224, 0.3799], ["O", "4e", 0.0086, 0.2299, 0.4314], ["O", "4e", 0.1854, 0.7004, 0.7598], ["O", "4e", 0.2455, 0.5449, 0.614], ["O", "4e", 0.2508, 0.5011, 0.146], ["O", "4e", 0.283, 0.0311, 0.8984], ["O", "4e", 0.3127, 0.5898, 0.9539], ["O", "4e", 0.4789, 0.7322, 0.3699]], "relaxed_in": "r²SCAN+U (U = 1.7 eV on Mn)", "starting_structure": "a calculated one from the Materials Project"}, "values": {"sites": {"K1": {"Vzz_1e21_V_per_m2": -1.8, "asymmetry": 0.97, "isotope": "39K", "quadrupole_coupling_size_MHz": 2.62, "highest_NQR_line_MHz": 1.5}, "K2": {"Vzz_1e21_V_per_m2": -1.52, "asymmetry": 0.14, "isotope": "39K", "quadrupole_coupling_size_MHz": 2.22, "highest_NQR_line_MHz": 1.11}, "Mn": {"Vzz_1e21_V_per_m2": 1.01, "asymmetry": 0.18, "Vzz_axis": "at 63° to its shortest bond (to O)", "isotope": "55Mn", "quadrupole_coupling_size_MHz": 8.03, "highest_NQR_line_MHz": 2.39}, "P1": {"Vzz_1e21_V_per_m2": 6.13, "asymmetry": 0.08}, "P2": {"Vzz_1e21_V_per_m2": 6.6, "asymmetry": 0.06}, "O1": {"Vzz_1e21_V_per_m2": 9.35, "asymmetry": 0.07, "isotope": "17O", "quadrupole_coupling_size_MHz": 5.79, "highest_NQR_line_MHz": 1.73}, "O2": {"Vzz_1e21_V_per_m2": 12.1, "asymmetry": 0.56, "isotope": "17O", "quadrupole_coupling_size_MHz": 7.51, "highest_NQR_line_MHz": 2.14}, "O3": {"Vzz_1e21_V_per_m2": 9.09, "asymmetry": 0.12, "isotope": "17O", "quadrupole_coupling_size_MHz": 5.63, "highest_NQR_line_MHz": 1.68}, "O4": {"Vzz_1e21_V_per_m2": 8.77, "asymmetry": 0.25, "isotope": "17O", "quadrupole_coupling_size_MHz": 5.43, "highest_NQR_line_MHz": 1.61}, "O5": {"Vzz_1e21_V_per_m2": 9.0, "asymmetry": 0.13, "isotope": "17O", "quadrupole_coupling_size_MHz": 5.57, "highest_NQR_line_MHz": 1.66}, "O6": {"Vzz_1e21_V_per_m2": 9.3, "asymmetry": 0.13, "isotope": "17O", "quadrupole_coupling_size_MHz": 5.76, "highest_NQR_line_MHz": 1.72}, "O7": {"Vzz_1e21_V_per_m2": 8.86, "asymmetry": 0.24, "isotope": "17O", "quadrupole_coupling_size_MHz": 5.48, "highest_NQR_line_MHz": 1.63}}}, "ground_state": {"method": "r²SCAN+U", "program": "dft", "energy_above_hull_meV_per_atom": 0, "magnetic_order": "antiferromagnetic"}, "notes_on_the_results": {"notes": ["By Löwdin's projections, Mn's d orbitals hold 5.19 electrons, and dxy + dx²−y² − (dxz + dyz)/2 − dz² is +0.01, with z along the axis of Vzz. These counts move charge from anions to cations, so they compare only between sites with like neighbours, and to about 0.03 electron. A positive imbalance makes Vzz more positive, but uneven p orbitals, which aren't counted, often outweigh it.", "Where the asymmetry is near 1, Vzz's sign and axis say little."]}, "run_times": {"this_property": ["r²SCAN+U single point with electric field gradients (48 atoms, 80 k-points, spin-polarised): 3.4 min on 16 vCPUs (AMD EPYC).", "r²SCAN+U single point (48 atoms, 80 k-points, spin-polarised): 3.4 min on 16 vCPUs (AMD EPYC).", "Together these used 1.8 vCPU-hours."]}}